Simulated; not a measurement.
{"formula": "Ti4V2C3S3", "space_group": "C2/c", "property": "magnetic ground state among collinear orders", "method": {"name": "r²SCAN", "program": "dft", "known_error": "On metals of V to Ni other than oxides and halides in our tests, it told rightly whether a magnet has a net moment or is an antiferromagnet in 82 of 96, made strong magnets' net moments 14% too large on average, and gave moments to 13 of 22 that have no magnetic order. Its competing phases and elements may have used any of our builds. Put on one zero, their energies agreed within 0.13 meV per atom in nine of ten, but about one magnetic run in fifty ended in another state."}, "notes": ["The moments are spins alone, and a site's is that within a sphere whose radius is about 0.4 of its atom's shortest bond.", "Plain r²SCAN's moments in the antiferromagnetic metals that we tested were about right where the measured ones are large, but 1 to 2 μB too high where those are about 2 μB or less. Plain r²SCAN also gives moments, small or large, to many metals that have no magnetic order."], "caution": "Some of these results are doubtful; see the notes after them.", "values": {"magnetic_order": "antiferromagnetic", "kind_of_order_is_decided_in_this_method": false, "net_moment_μB_per_formula_unit": 0.0, "site_moments_μB": {"V": [0.34, -0.34]}, "list_of_orders": [{"order": "the ground state's order (spins opposed in all of the V–V pairs at 2.72 Å)", "energy_meV_per_magnetic_atom": -3.1}, {"order": "no moments", "energy_meV_per_magnetic_atom": 0}]}, "structure": {"cell": {"a": 9.538, "b": 5.508, "c": 11.462, "beta": 106.05}, "sites": [["Ti", "8f", 0.1165, 0.0828, 0.0999], ["Ti", "8f", 0.2164, 0.0831, 0.4], ["V", "8f", 0.0534, 0.4161, 0.9092], ["C", "4c", 0.25, 0.25, 0], ["C", "8f", 0.083, 0.2508, 0.5], ["S", "4e", 0, 0.9072, 0.25], ["S", "8f", 0.1621, 0.4212, 0.2499]], "relaxed_in": "r²SCAN", "starting_structure": "a calculated one from the Open Quantum Materials Database"}, "ground_state": {"method": "r²SCAN", "program": "dft", "energy_above_hull_meV_per_atom": 36}, "notes_on_the_results": {"notes": ["By their coarse meshes of k-points, the list's energies can be several meV off.", "The magnetic order is undecided, since the lowest states are too close to rank with confidence. The values are for one of them. Spins are opposed in all of the V–V pairs at 2.72 Å and in none at 3.51 Å. The spins form (001) layers 2.0 to 3.5 Å apart, two up and two down. Only some starts reach its moments, and DFT often gives such a metal moments that the real one lacks, so this one's may not be real.", "This is the lowest state found from 11 collinear starts. The list's distances and energies, per V, are from rougher runs with fewer k-points, on the structure relaxed from parallel spins. With the two compared states relaxed and with the full k-points, this state lies 0.8 meV per V below the state without moments."]}}